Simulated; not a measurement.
{"formula": "LaAgAuIn", "space_group": "F-43m", "property": "Mössbauer parameters", "of": {"nucleus": "197Au"}, "method": {"name": "r²SCAN", "program": "dft", "known_error": "In our tests on ten salts, and no alloy, its splittings missed the measured ones by 0.4 mm/s on average, and by as much where they were small."}, "notes": ["The parameters are for atoms at rest. They are calculated with harder PAW data than usual. Velocities are for the γ ray of 77.3 keV.", "The line was fitted to shifts from −1.47 to +2.45 mm/s, so one outside that range may be further off.", "The values leave out spin–orbit coupling."], "structure": {"cell": {"a": 7.192}, "sites": [["La", "4a", 0, 0, 0], ["Ag", "4c", 0.25, 0.25, 0.25], ["Au", "4d", 0.75, 0.75, 0.75], ["In", "4b", 0.5, 0.5, 0.5]], "relaxed_in": "r²SCAN", "starting_structure": "a calculated one from the Open Quantum Materials Database"}, "values": {"sites": {"Au": {"isomer_shift_mm_per_s": null, "quadrupole_splitting_mm_per_s": 0}}}, "ground_state": {"method": "r²SCAN", "program": "dft", "energy_above_hull_meV_per_atom": 61, "magnetic_order": "none"}, "notes_on_the_results": {"notes": ["At Au the isomer shift comes out as +5.05 mm/s.", "By Löwdin's projections, Au's d orbitals hold 9.61 electrons. These counts move charge from anions to cations, so they compare only between sites with like neighbours, and to about 0.03 electron.", "The isomer shift is against a source in Pt, from the density at the nucleus by a straight line that is fitted to the measured shifts of 12 sites. It misses those by nearly a fifth of their range, so the shift isn't given as a value."]}, "run_times": {"this_property": ["r²SCAN single point with electric field gradients, 2 runs (4 atoms, 800 eV cutoff): 59 s (16×16×16 k-mesh) and 2.1 min (22×22×22 k-mesh) on 4 vCPUs (Intel Xeon).", "r²SCAN single point (4 atoms, 13×13×13 k-mesh): 16 s on 4 vCPUs (Intel Xeon).", "Together these used 13 vCPU-minutes."]}}